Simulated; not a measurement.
{"formula": "Ti3GaN", "space_group": "P4/mbm", "property": "magnetic moments under pressure", "method": {"name": "r²SCAN, from cells of slightly less and more volume with the shape and atoms relaxed, at 0 K", "program": "dft", "known_error": "In our tests of r²SCAN on three strongly magnetic metals, the net moment's fall with pressure was within 12% of the measured one in two of them, but three times too small in YFe₂, and in 29 crystals whose d ln m/d ln V was 1 or more, another meta-GGA found no magnetic order in half, and typically differed by a factor of two in the rest."}, "caution": "Some of these results are doubtful; see the notes after them.", "values": {"log_moment_slope_with_log_volume": 5.7, "hydrostatic_bulk_modulus_GPa": 173}, "structure": {"cell": {"a": 5.655, "c": 4.273}, "sites": [["Ti", "2a", 0, 0, 0], ["Ti", "4h", 0.2043, 0.7043, 0.5], ["Ga", "2d", 0, 0.5, 0], ["N", "2b", 0, 0, 0.5]], "relaxed_in": "r²SCAN", "starting_structure": "a calculated one from the Open Quantum Materials Database"}, "ground_state": {"method": "r²SCAN", "program": "dft", "energy_above_hull_meV_per_atom": 75, "magnetic_order": "ferromagnetic", "kind_of_order_is_decided_in_this_method": false}, "notes_on_the_results": {"notes": ["With 2% less and more volume (steps of 0.02 in ln V), and the shape and atoms relaxed, in the same magnetic order, the pressure changes by +3.60 and −3.32 GPa, which is a bulk modulus of 173 GPa. Each 1% of volume changes a by 0.30% and c by 0.40%.", "The integral of the spin density's size, which is 0.09 μB per atom, changes by −12.04% when squeezed and by +10.77% when stretched, so d ln m/d ln V is 5.70. The net moment changes by −0.044 and +0.039 μB per formula unit.", "Its elastic constants didn't settle whether the structure is mechanically stable, and these results are for it with its symmetry kept.", "The remaining notes are on the crystal's structure and ground state.", "The crystal lies 75 meV per atom above another structure of this formula, one from OQMD in space group Cmcm.", "The magnetic order is undecided, since the lowest states are too close to rank with confidence. DFT often gives a metal weak moments that the real one lacks, so this one's may not be real."]}, "run_times": {"this_property": ["r²SCAN relaxation in a fixed cell, 7 runs (10 atoms, 686 k-points, spin-polarised): from 11 s to 20 s (both of those: 1 step) on 16 vCPUs (AMD EPYC), summing to 1.9 min."]}}